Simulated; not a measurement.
{"formula": "TiMnNiGa", "space_group": "F-43m", "property": "altermagnetism and spin splitting", "method": {"name": "r²SCAN", "program": "dft", "known_error": "Its classing of a given order agreed with a second analysis for all 137 antiferromagnets in our tests, so it is as sure as the calculated order and structure."}, "notes": ["The remaining notes are on the crystal's structure and ground state.", "r²SCAN can give a metal moments that are too large, or that the real one lacks, and can choose the wrong order."], "caution": "The crystal's structure or ground state is in some doubt; see the notes after the results.", "values": {"is_altermagnet": false, "largest_spin_moment_within_a_sphere_μB": 3.17}, "structure": {"cell": {"a": 5.968}, "sites": [["Ti", "4a", 0, 0, 0], ["Mn", "4c", 0.25, 0.25, 0.25], ["Ni", "4d", 0.75, 0.75, 0.75], ["Ga", "4b", 0.5, 0.5, 0.5]], "relaxed_in": "r²SCAN", "starting_structure": "a calculated one from the Open Quantum Materials Database"}, "ground_state": {"method": "r²SCAN", "program": "dft", "energy_above_hull_meV_per_atom": 131, "magnetic_order": "antiferromagnetic"}, "notes_on_the_results": {"notes": ["In the calculated order, spins are opposed in 2/3 of the Mn–Mn pairs at 4.22 Å and in none at 5.97 Å. The real crystal's pattern can be another.", "It isn't an altermagnet, since a translation takes one spin's atoms to the other's, which makes the two spins' bands the same at every k-point. None of the orders that were searched is one.", "The remaining notes are on the crystal's structure and ground state.", "In its magnetic order, a distortion strains the crystal by up to 1.7%, which is averaged out in the structure that is given."]}}